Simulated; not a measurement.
{"formula": "SrCuBi", "space_group": "P6_3/mmc", "property": "dilute substitutional solute", "of": {"solute": "Al"}, "method": {"name": "r²SCAN+rVV10 supercell, relaxed in a fixed cell and corrected for its strain", "program": "dft", "known_error": "In pure non-magnetic metals, plain r²SCAN missed 22 measured heats of solution by 0.13 eV on average and up to 0.5, 32 changes of volume by 0.6 Å³ and up to 3.8, with transition metals' the worst, and 18 bindings with a vacancy by 0.07 eV and up to 0.2, and all three heats at saturation were 0.3 to 0.7 eV too high; no compound was checked."}, "notes": ["One atom of Al took the place of one of Cu or Bi or Sr in a supercell of 48 atoms that repeats every 11.9 Å, and the atoms were relaxed in the fixed cell. Each of three unlike sites was calculated.", "The values leave out spin–orbit coupling."], "caution": "Some of these results are doubtful; see the notes after them.", "structure": {"cell": {"a": 4.61, "c": 8.85}, "sites": [["Sr", "2a", 0, 0, 0], ["Cu", "2c", "1/3", "2/3", 0.25], ["Bi", "2d", "1/3", "2/3", 0.75]], "relaxed_in": "r²SCAN+rVV10", "starting_structure": "a calculated one from the Materials Project"}, "values": {"heat_of_solution_from_its_element_eV": null, "heat_of_solution_at_saturation_eV": null, "change_of_volume_Å3_per_solute_atom": null}, "ground_state": {"method": "r²SCAN+rVV10", "program": "dft", "energy_above_hull_meV_per_atom": 40, "magnetic_order": "none"}, "notes_on_the_results": {"notes": ["With the Al on Bi, a check fails. It seems to shift the Fermi level of so small a supercell, which can make its energy far too high. So the numbers below are only as calculated, and none counts as a value.", "Its heat of solution on Cu is 1.01 eV, counted from fcc Al (space group Fm-3m). By these energies the host lies above a mixture of other phases, and so can't grow in equilibrium. The conditions that those would set stand in for its growth, with a chemical potential, counted from the element at 0 K, of 0.00 eV for Cu. The heat would be 1.44 eV on Bi and 2.09 eV on Sr. At saturation the heat on Cu is 1.82 eV, with chemical potentials, counted from the elements at 0 K, of −0.81 eV for Al and 0.00 eV for Cu, in equilibrium with elemental Cu and solid Cu₅Al from Alexandria. That heat depends on how stable solid Cu₅Al really is, for which only a predicted structure was used. The higher the heat at saturation, the less dissolves. The host lies 40 meV per atom above its competing phases of other formulas, and is taken as level with them for the chemical potentials, which is a convention: setting them by the host and some of those phases could move a heat by many times that much.", "With the Al on Cu, relaxing moves the nearest atoms: 3 Bi by 0.07 Å outwards. The Al ends 0.48 Å off the site, and as nearest neighbours has 3 Bi at 2.79 Å and 3 Sr at 3.19 Å. By the cell's stress and the host's bulk modulus, each atom of Al would swell the crystal by 8.8 Å³, or 32% of a mean atom's volume. This state has no moments, and no run started with one on the solute.", "On Sr the Al would change the volume by −7.3 Å³, and has 6 Cu at 3.42 Å and 6 Bi at 3.44 Å.", "No site between the atoms was calculated. Each cell was relaxed again after the Al had been pushed 0.3 Å off its place, so that no symmetry could hold it. That lowered the cell's energy by 0.17 eV for the lone Al on Cu, and the results above are for that form. A lower form may still have been missed. Zero-point motion and the entropy of vibrations are left out.", "Only the neutral solute was calculated. The host's bands only touch or overlap slightly, so the real crystal may have a gap, and a charged solute may then cost less.", "The remaining notes are on the crystal's structure and ground state.", "The ground state's bands, in r²SCAN+rVV10, touch or overlap only slightly, and that functional can close a real gap.", "Spin–orbit coupling takes the ground state's density of states at the Fermi level from 0.01 to 0.10 per eV per atom."]}, "run_times": {"this_property": ["Choice of a supercell: 3 s on 16 vCPUs (AMD EPYC).", "r²SCAN+rVV10 single point (6 atoms, 1,000 k-points): 18 s on 4 vCPUs (AMD EPYC 9R45).", "r²SCAN+rVV10 single point, 2 runs (6 atoms, 1,000 k-points): 23 to 24 s each on 4 vCPUs (AMD EPYC).", "r²SCAN+rVV10 single point, 8 runs (48 atoms): from 52 s to 4.6 min (both of those: 16 k-points, spin-polarised) on 16 vCPUs (AMD EPYC), summing to 20 min.", "r²SCAN+rVV10 relaxation in a fixed cell, 11 runs (48 atoms, 16 k-points): from 33 s (4 steps) to 2.4 min (spin-polarised, 5 steps) on 16 vCPUs, summing to 12 min.", "Together these used 8.6 vCPU-hours.", "Its runs, timed or not, include those on the perfect crystal, but not any shared ones behind its elements' energies and its competing phases."]}}